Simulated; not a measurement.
{"formula": "ZnGaAsS", "space_group": "R3m", "property": "electric field gradients and quadrupole couplings", "method": {"name": "r²SCAN", "program": "dft", "known_error": "In our tests on 74 crystals, 83 quadrupole couplings of various elements lay typically 10% from the measured ones, and within 25% four times in five, though small ones can be far off."}, "notes": ["The gradients are for atoms at rest. Vzz is the tensor's principal value of largest size. A coupling is the size of eQVzz/h, for the isotope's tabulated quadrupole moment Q (Stone, IAEA, INDC(NDS)-0833, 2021).", "The remaining notes are on the crystal's structure and ground state.", "The gap in r²SCAN is typically 20 to 30% too narrow, by our tests."], "values": {"sites": {"Zn": {"Vzz_1e21_V_per_m2": -2.71, "asymmetry": 0.0, "isotope": "67Zn", "quadrupole_coupling_size_MHz": 8.0, "highest_NQR_line_MHz": 2.4}, "Ga": {"Vzz_1e21_V_per_m2": 5.71, "asymmetry": 0.0, "isotope": "69Ga", "quadrupole_coupling_size_MHz": 23.6, "highest_NQR_line_MHz": 11.8}, "As": {"Vzz_1e21_V_per_m2": -3.73, "asymmetry": 0.0, "Vzz_axis": "along c (towards a neighbouring Zn)", "isotope": "75As", "quadrupole_coupling_size_MHz": 28.0, "highest_NQR_line_MHz": 14.0}, "S": {"Vzz_1e21_V_per_m2": 2.07, "asymmetry": 0.0, "isotope": "33S", "quadrupole_coupling_size_MHz": 3.48, "highest_NQR_line_MHz": 1.74}}}, "structure": {"cell": {"a": 3.922, "c": 19.163}, "sites": [["Zn", "3a", 0, 0, 0], ["Ga", "3a", 0, 0, 0.4974], ["As", "3a", 0, 0, 0.8732], ["S", "3a", 0, 0, 0.3748]], "relaxed_in": "r²SCAN", "starting_structure": "a calculated one, made by putting other elements into a structure from the Materials Project or the Crystallography Open Database and relaxing it with the learned potential PET-OMat"}, "ground_state": {"method": "r²SCAN", "program": "dft", "energy_above_hull_meV_per_atom": 40, "magnetic_order": "none"}, "notes_on_the_results": {"notes": ["By Löwdin's projections, As's p orbital along the axis of Vzz holds 1.45 electrons, and the two across it 1.22 each on average. These counts move charge from anions to cations, so they compare only between sites with like neighbours, and to about 0.03 electron. In our tests such counts followed large changes of a gradient, but not always those of about 10%."]}, "run_times": {"this_property": ["r²SCAN single point with electric field gradients (4 atoms, 500 k-points): 13 s on 4 vCPUs (Intel Xeon).", "r²SCAN single point (4 atoms, 500 k-points): 6 s on 4 vCPUs (AMD EPYC).", "Together these used 76 vCPU-seconds."]}}